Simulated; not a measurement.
{"material": "amorphous Ge₂₈Te₄₈Se₂₄", "nominal_atomic_percent": {"Ge": 28.0, "Se": 24.0, "Te": 48.0}, "how_its_cells_were_made": "A learned potential (a NEP) cooled 6 melts of about 100 atoms (starting temperature 1200 K) at 0.7 K/ps, under 0.3 GPa, and another, PET-MAD, annealed them. VASP, in r²SCAN+rVV10 without spin, then relaxed each glass's atoms and volume at 0 K. The melts were cooled under a load, which was chosen to bring six trial glasses near their measured densities. So fast a quench leaves more disorder than a real glass has, and the composition may really crystallise or unmix.", "cell": "Number 4 of 6. One cell's values scatter about the glass's.", "atoms_in_the_cell": {"Ge": 28, "Se": 24, "Te": 48}, "structure": {"method": "A learned potential's quench, last relaxed in r²SCAN+rVV10 by our DFT code.", "cubic_cell_side_angstrom": 14.9, "positions_angstrom": {"Ge": [[4.84, 4.46, 7.91], [0.08, 8.44, 0.2], [5.56, 10.2, 1.8], [1.4, 0.76, 9.94], [1.12, 4.94, 0.39], [12.34, 3.87, 1.82], [3.08, 9.29, 4.98], [8.68, 10.49, 6.23], [0.78, 10.24, 11.84], [5.48, 8.56, 13.24], [10.3, 2.44, 4.39], [13.6, 8.04, 9.05], [9.28, 9.12, 1.43], [14.5, 6.23, 12.21], [6.67, 9.68, 9.61], [3.11, 7.39, 1.78], [5.26, 6.67, 10.51], [14.69, 12.18, 0.18], [14.29, 0.08, 6.92], [4.98, 2.4, 4.65], [7.23, 11.68, 12.9], [2.45, 13.99, 13.28], [4.59, 5.93, 5.88], [10.78, 0.56, 7.93], [9.1, 12.73, 9.73], [11.05, 8.0, 4.81], [6.4, 3.47, 11.51], [9.43, 3.72, 14.28]], "Se": [[6.21, 5.66, 12.48], [14.39, 6.42, 1.34], [4.96, 8.25, 6.09], [12.12, 14.11, 6.5], [13.68, 8.31, 13.1], [1.72, 7.77, 3.73], [0.05, 14.0, 8.96], [1.98, 13.11, 0.55], [5.38, 7.83, 2.18], [7.01, 7.24, 9.03], [2.45, 8.64, 14.77], [11.43, 0.86, 10.2], [8.79, 14.15, 7.87], [7.79, 10.5, 2.71], [1.66, 5.44, 13.04], [3.22, 5.05, 1.45], [4.14, 8.66, 11.13], [11.2, 2.35, 0.12], [11.17, 8.06, 2.42], [3.54, 5.17, 9.75], [14.36, 10.24, 1.61], [0.39, 6.69, 10.05], [14.04, 11.85, 12.86], [9.53, 0.75, 2.83]], "Te": [[9.4, 10.26, 8.79], [14.05, 10.52, 9.59], [14.24, 2.68, 6.8], [3.88, 1.24, 2.58], [6.37, 11.67, 6.22], [10.06, 2.86, 6.98], [7.37, 3.87, 1.02], [14.28, 7.46, 6.59], [13.61, 12.75, 3.65], [6.76, 0.95, 5.9], [3.67, 11.23, 3.31], [7.32, 1.16, 1.57], [2.89, 12.23, 11.45], [10.05, 4.81, 3.37], [8.62, 7.91, 5.71], [12.25, 5.75, 5.26], [3.62, 13.81, 7.15], [12.43, 9.93, 5.83], [11.18, 7.22, 9.62], [4.78, 0.32, 13.73], [1.16, 1.46, 3.07], [8.99, 12.76, 14.5], [3.51, 11.23, 8.24], [0.92, 13.78, 5.11], [13.09, 13.95, 1.25], [10.3, 6.15, 13.81], [3.98, 0.53, 9.41], [6.21, 4.72, 4.24], [0.21, 2.55, 0.65], [11.92, 4.6, 9.69], [4.89, 11.18, 14.14], [12.76, 1.95, 3.81], [0.75, 0.91, 12.45], [11.46, 13.29, 10.73], [1.44, 10.05, 6.94], [12.69, 4.32, 12.36], [10.42, 11.64, 4.71], [4.02, 2.45, 12.14], [7.94, 9.31, 12.05], [3.14, 2.78, 6.6], [6.76, 13.18, 10.83], [8.56, 2.25, 12.27], [8.01, 7.17, 0.24], [7.3, 13.6, 4.44], [6.99, 3.4, 8.96], [10.63, 10.63, 14.64], [2.17, 5.12, 5.36], [0.57, 3.12, 9.29]]}}, "density": {"method": "The volume that VASP's r²SCAN+rVV10 gave after the learned potential's quench.", "known_error": "It was about 4% under the measured density in 32 chalcogenide glasses and films.", "g_per_cm3": 5.05}, "thermal_conductivity": {"method": "Calculated by the harmonic theory of Allen and Feldman, in r²SCAN+rVV10 without spin, by our plane-wave PAW DFT code. That relaxed the cell's atoms again at its volume, to 0.003 eV/Å, and found its force constants by perturbation theory, at 300 eV and Γ. They were interpolated to 4×4×4 wavevectors, with the long-ranged forces of the Born charges. A mode's diffusivity sums its couplings to the others by the heat flux, and we gave that sum's delta function a Gaussian's standard deviation of 0.31 meV, which is four spacings of the lower half of the modes. The modes have Bose–Einstein statistics, and the structure is frozen at every temperature. Anharmonicity, the long free paths of sound waves, any electrons' heat and a film's interfaces are left out.", "known_error": "It usually reads low, and it failed its check on changes. For about 35 chalcogenide glasses and films at room temperature, it gave a median of about 0.75 of the measured value, and 0.6 to 1.15 for eight in ten. Most bulk selenides read about 0.7, as did Ge₂Sb₂Te₅, the best-measured film, while one laboratory's films and two Te-rich glasses mostly read high. It followed the changes among bulk Ge–Ga–Se glasses, but among like tellurides it did worse than assuming none. Other temperatures are unchecked, and many such glasses soften or crystallise below 600 K.", "at_300_k_w_per_m_k": 0.128, "along_x_y_and_z_at_300_k_w_per_m_k": [0.11, 0.129, 0.147], "by_temperature_w_per_m_k": {"100 K": 0.12, "150 K": 0.125, "200 K": 0.127, "250 K": 0.128, "300 K": 0.128, "400 K": 0.129, "500 K": 0.129, "600 K": 0.129}}, "dielectric_response": {"method": "Perturbation theory in r²SCAN+rVV10 by our DFT code, on one shifted k-point, with the ions' part from the harmonic modes at Γ. One soft mode can dominate that part in a cell.", "known_error": "These weren't checked against measurements, and defect levels in a quenched cell's gap can inflate them. In 99 chalcogenide cells the electronic constant was a median 6% above that of a method in VASP, and the static one 9%. In this cell, the program warned that the k-points may be too few for this response.", "electronic_dielectric_constant": 11.6, "static_dielectric_constant": 33.3, "mean_born_charges_e": {"Ge": 2.31, "Se": -1.56, "Te": -0.57}}, "run_times": ["r²SCAN+rVV10 relaxation, perturbation theory with a field and Allen–Feldman sums in our DFT code (100 atoms): 2,853 s on 16 vCPUs (AMD EPYC)."]}